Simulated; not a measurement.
{"formula": "Mg3GaN", "space_group": "Pm-3m", "property": "Bader charges", "method": {"name": "r²SCAN, with Bader's analysis of the density", "program": "our DFT code", "known_error": "In our tests on over 100 crystals, our DFT code's and VASP's mean charges of an element differed by 0.01 e in the median, and by about 0.3 e at most, in perchlorates, where our DFT code's match a calculation with all the electrons."}, "notes": ["A Bader charge is not an oxidation state: in a salt it's usually smaller, and in an alloy it also counts how the atoms share the space.", "Our own script averages the atoms' charges, and gives any maximum of the density on a bond between two like atoms of a non-metal or metalloid to those atoms.", "Electrons between the atoms, as in an electride, count as an atom's unless the density has a maximum there."], "structure": {"cell": {"a": 4.259}, "sites": [["Mg", "3c", 0, 0.5, 0.5], ["Ga", "1a", 0, 0, 0], ["N", "1b", 0.5, 0.5, 0.5]], "relaxed_in": "r²SCAN", "starting_structure": "a calculated one from the Open Quantum Materials Database"}, "values": {"mean_charges_e": {"Mg": 1.62, "Ga": -2.31, "N": -2.57}, "mean_basin_volumes_Å3": {"Mg": 5.9, "Ga": 39.3, "N": 20.4}}, "ground_state": {"method": "r²SCAN", "program": "our DFT code", "energy_above_hull_meV_per_atom": 91, "magnetic_order": "none"}, "run_times": {"this_property": ["Our DFT code, r²SCAN single point with Bader charges (5 atoms, 1,024 k-points): 6 s on 4 vCPUs (AMD EPYC)."]}}